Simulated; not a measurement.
{"formula": "La2Ti3O9", "space_group": "P6_3/m", "property": "relaxed structure and formation energy", "method": {"name": "r²SCAN", "program": "dft", "known_error": "On oxides and halides in our tests, it missed measured formation enthalpies by 0.07 eV per atom and volumes by 1% on average. Its competing phases and elements may have used any of our builds. Put on one zero, their energies agreed within 0.13 meV per atom in nine of ten, but about one magnetic run in fifty ended in another state."}, "notes": ["A learned potential took the relaxation's first steps, and DFT finished it. No distortion of lower symmetry was looked for, except any that an order of spins or orbitals brings, so the crystal may be unstable against one.", "The hull is built from a list of measured and predicted phases of these elements, in the same method. Most of those were relaxed by a learned potential and then loosely by DFT, which in a few left the potential's cell as it was.", "In our tests the cohesive energies of 22 transition metals missed by 0.4 eV per atom on average, and a compound carries its elements' errors in proportion.", "A label such as O1 counts that element's sites, in the structure's order.", "The formation energy is relative to double hcp La, ω-Ti (lower in r²SCAN than its usual form) and O₂ molecules.", "In a wide-gap oxide of Ti, V, Nb, Ta, Mo or W, the gap in r²SCAN is typically 0 to 15% below the measured edge of absorption, by our tests."], "caution": "Some of these results are doubtful; see the notes after them.", "structure": {"cell": {"a": 6.924, "c": 10.632}, "sites": [["La", "4f", "1/3", "2/3", 0.0452], ["Ti", "6h", 0.3094, 0.0789, 0.25], ["O", "6h", 0.076, 0.7937, 0.25], ["O", "12i", 0.0642, 0.6202, 0.61]], "relaxed_in": "r²SCAN", "before_relaxation": {"source": "a calculated one from the Materials Project", "space_group": "P6_3/m", "cell": {"a": 7.01, "c": 10.697}, "sites": [["La", "4f", "1/3", "2/3", 0.0407], ["Ti", "6h", 0.3054, 0.0748, 0.25], ["O", "6h", 0.073, 0.7907, 0.25], ["O", "12i", 0.0636, 0.6241, 0.6083]]}}, "values": {"formation_energy_eV_per_atom": -3.437, "energy_above_hull_meV_per_atom": 139, "cohesive_energy_eV_per_atom": 6.83, "band_gap_eV": 4.37, "gap_is_direct": false, "least_direct_gap_eV": 4.42, "density_g_per_cm3": 4.25, "volume_Å3_per_atom": 15.77, "magnetic_order": "none", "dimensions_of_bonding": 3, "is_polar": false, "nearest_neighbours_Å": {"Ti–O": 1.79, "La–O": 2.39}, "neighbours": {"La": "9 O (3 at 2.39, 3 at 2.56 and 3 at 3.20 Å)", "Ti": "4 O (2 at 1.79, 1 at 1.82 and 1 at 1.87 Å) [TiO₄, with angles of 98, 110, 113 and 117°]", "O1": "2 Ti at 1.82 and 1.87 Å (130° apart) and 2 La at 3.20 Å", "O2": "1 Ti at 1.79 Å and 2 La at 2.39 and 2.56 Å"}, "shortest_distances_of_other_pairs_Å": {"Ti–Ti": 3.34, "La–Ti": 3.66}, "lowest_mixture_of_other_formulas": [{"formula": "La2Ti4O11", "space_group": "C2/c", "share_of_atoms": 0.607, "formation_energy_eV_per_atom": -3.536, "structure_is_by_analogy": true}, {"formula": "La2Ti2O7", "space_group": "P2_1", "share_of_atoms": 0.393, "formation_energy_eV_per_atom": -3.639, "structure_is_from": "the Materials Project"}], "energy_above_that_mixture_meV_per_atom": 139}, "notes_on_the_results": {"notes": ["In a separate calculation of its elastic constants at 0 K, a strain lowered the structure's energy, so it came out mechanically unstable. These values are for it undistorted.", "Through its 9 O, La shares a face with 1 La, edges with 3 La and 3 Ti, and corners with 6 Ti. Through its 4 O, Ti shares edges with 2 La, and corners with 4 La and 2 Ti (Ti–O–Ti 130°).", "Another structure of this formula, one from the Materials Project in space group C2, lies 109 meV per atom below the crystal. That structure has a formation energy of −3.546 eV per atom and 12.5 Å³ per atom, and is listed with 28 atoms in its primitive cell. On its own mesh of k-points, that structure's gap is 2.5 eV in r²SCAN.", "No moments survive from a start with parallel spins.", "The band gap is indirect, from K to A. The least direct gap lies at K."]}, "run_times": {"relaxation_and_ground_state": ["The learned potential PET-MAD, first guess at the structure, which DFT may not use (28 atoms): 46 s on 4 vCPUs (AMD EPYC).", "r²SCAN single point, 2 runs (28 atoms): 11 s (48 k-points, spin-polarised) and 14 s (144 k-points) on 16 vCPUs (AMD EPYC).", "r²SCAN relaxation (28 atoms, 48 k-points, 5 steps): 20 s on 16 vCPUs (AMD EPYC).", "r²SCAN single point with band energies, 2 runs (28 atoms, 48 k-points): 8 s (bands at 22 k-points) and 11 s (bands at 25 k-points) on 16 vCPUs (AMD EPYC).", "Together these used 20 vCPU-minutes."]}}